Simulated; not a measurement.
{"formula": "C20H28N8Na2NiO6", "space_group": "P-1", "property": "band gap", "method": {"name": "HSE06, without phonons or spin–orbit coupling", "program": "dft", "known_error": "In our tests on 44 magnetic insulators of 3d metals, HSE06 missed the measured gap, mostly an edge of absorption, by 0.7 eV on average, and was usually too wide."}, "notes": ["The least direct gap is taken within one spin.", "Excitations within a partly filled d shell can absorb light far below this gap.", "Coordinates of k are in the reciprocal axes of the conventional cell.", "The remaining notes are on the crystal's structure and ground state.", "r²SCAN+rVV10 can choose the wrong magnetic order, or give one to a crystal that really has none."], "caution": "The crystal's structure or ground state is in some doubt; see the notes after the results.", "values": {"band_gap_eV": 4.3, "gap_type": "between opposite spins", "valence_top_at": "zone-boundary point k = (0.5, 0.5, 0)", "conduction_bottom_at": "Γ", "least_direct_gap_eV": 4.33, "least_direct_gap_at": "zone-boundary point k = (0.5, 0.5, 0)"}, "structure": {"cell": {"a": 7.53, "b": 9.222, "c": 9.886, "alpha": 66.7, "beta": 90.07, "gamma": 89.5}, "sites": [["Na", "2i", 0.0236, 0.3718, 0.913], ["Ni", "1a", 0, 0, 0], ["C", "2i", 0.1442, 0.7966, 0.3256], ["C", "2i", 0.1523, 0.6018, 0.5583], ["C", "2i", 0.1572, 0.2735, 0.2235], ["C", "2i", 0.2277, 0.0879, 0.4711], ["C", "2i", 0.2831, 0.8777, 0.8702], ["C", "2i", 0.3097, 0.3672, 0.3912], ["C", "2i", 0.3395, 0.1418, 0.8783], ["C", "2i", 0.3495, 0.7545, 0.818], ["C", "2i", 0.3804, 0.0156, 0.8369], ["C", "2i", 0.4645, 0.2789, 0.8299], ["O", "2i", 0.1381, 0.8447, 0.9421], ["O", "2i", 0.1508, 0.4043, 0.1187], ["O", "2i", 0.2047, 0.1511, 0.951], ["N", "2i", 0.0892, 0.8846, 0.2118], ["N", "2i", 0.1047, 0.4996, 0.6663], ["N", "2i", 0.2251, 0.7123, 0.4467], ["N", "2i", 0.2276, 0.2451, 0.3555], ["H", "2i", 0.1035, 0.1676, 0.2136], ["H", "2i", 0.1594, 0.0886, 0.5685], ["H", "2i", 0.1627, 0.007, 0.4319], ["H", "2i", 0.2471, 0.3714, 0.4891], ["H", "2i", 0.2596, 0.7495, 0.7328], ["H", "2i", 0.2922, 0.4802, 0.2991], ["H", "2i", 0.3462, 0.6382, 0.9088], ["H", "2i", 0.3639, 0.047, 0.5041], ["H", "2i", 0.4447, 0.3489, 0.7123], ["H", "2i", 0.4514, 0.341, 0.4138], ["H", "2i", 0.4374, 0.3541, 0.8893], ["H", "2i", 0.3976, 0.7616, 0.1536], ["H", "2i", 0.4833, 0.7782, 0.7737], ["H", "2i", 0.5033, 0.0252, 0.7771]], "relaxed_in": "r²SCAN+rVV10", "starting_structure": "a measured one from the Crystallography Open Database"}, "ground_state": {"method": "r²SCAN+rVV10", "program": "dft", "energy_above_hull_meV_per_atom": 192, "band_gap_eV": 2.99, "magnetic_order": "ferromagnetic", "kind_of_order_is_decided_in_this_method": false}, "notes_on_the_results": {"notes": ["The valence top is in the minority spin, and the conduction bottom in the other.", "The remaining notes are on the crystal's structure and ground state.", "Its volume ends 7% smaller than in the measured structure from which it began. The calculation leaves out thermal and zero-point expansion.", "The magnetic order is undecided, since the lowest states are too close to rank with confidence. The spins lie 7.5 Å or more apart and hardly couple, so they would be paramagnetic at all but the lowest temperatures."]}, "run_times": {"this_property": ["HSE06 single point with band energies (65 atoms, 18 k-points, bands at 8 k-points, spin-polarised): 87 s on 32 vCPUs (AMD EPYC)."]}}